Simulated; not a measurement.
{"formula": "La4ScTe5", "space_group": "I4/mmm", "property": "electric field gradients and quadrupole couplings", "method": {"name": "r²SCAN+rVV10", "program": "dft", "known_error": "In our tests on 74 crystals, 83 quadrupole couplings of various elements lay typically 10% from the measured ones, and within 25% four times in five, though small ones can be far off."}, "notes": ["The gradients are for atoms at rest. Vzz is the tensor's principal value of largest size. A coupling is the size of eQVzz/h, for the isotope's tabulated quadrupole moment Q (Stone, IAEA, INDC(NDS)-0833, 2021). A site's number counts its element's sites in the structure's order.", "Spin–orbit coupling is left out, which can move the gradients at and beside Te. In our tests it moved some heavy elements' by next to nothing, and Bi's in Bi₂Se₃ by over half."], "caution": "The crystal's structure or ground state is in some doubt; see the notes after the results.", "structure": {"cell": {"a": 4.5, "c": 31.765}, "sites": [["La", "4e", 0, 0, 0.1937], ["La", "4e", 0, 0, 0.3989], ["Sc", "2a", 0, 0, 0], ["Te", "2b", 0, 0, 0.5], ["Te", "4e", 0, 0, 0.0916], ["Te", "4e", 0, 0, 0.2967]], "relaxed_in": "r²SCAN+rVV10", "starting_structure": "a calculated one from the Alexandria database"}, "values": {"sites": {"La1": {"Vzz_1e21_V_per_m2": 3.93, "asymmetry": 0.0, "isotope": "139La", "quadrupole_coupling_size_MHz": 19.6, "highest_NQR_line_MHz": 4.2}, "La2": {"Vzz_1e21_V_per_m2": 1.11, "asymmetry": 0.0, "isotope": "139La", "quadrupole_coupling_size_MHz": 5.54, "highest_NQR_line_MHz": 1.19}, "Sc": {"Vzz_1e21_V_per_m2": -2.95, "asymmetry": 0.0, "Vzz_axis": "along c (towards a neighbouring Te)", "isotope": "45Sc", "quadrupole_coupling_size_MHz": 15.7, "highest_NQR_line_MHz": 3.37}, "Te1": {"Vzz_1e21_V_per_m2": -14.8, "asymmetry": 0.0}, "Te2": {"Vzz_1e21_V_per_m2": 4.12, "asymmetry": 0.0}, "Te3": {"Vzz_1e21_V_per_m2": 2.54, "asymmetry": 0.0}}}, "ground_state": {"method": "r²SCAN+rVV10", "program": "dft", "energy_above_hull_meV_per_atom": 59, "magnetic_order": "none"}, "notes_on_the_results": {"notes": ["At La1, La2, Te1, Te2 and Te3, a coarser mesh of k-points may change the gradient by up to a quarter, or by 0.04 × 10²¹ V/m² where it is small.", "The remaining notes are on the crystal's structure and ground state.", "Another structure of this formula, one from Alexandria in space group R-3m, lies 30 meV per atom below the crystal."]}, "run_times": {"this_property": ["r²SCAN+rVV10 single point with electric field gradients, 2 runs (10 atoms): 17 s (675 k-points) and 24 s (1,323 k-points) on 16 vCPUs (AMD EPYC)."]}}